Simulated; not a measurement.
{"formula": "YCu8Ga4", "space_group": "I4/mmm", "property": "plasma frequency and Fermi velocity", "method": {"name": "r²SCAN", "program": "The DFT code and BoltzTraP2 26.3.1", "known_error": "In our tests on 28 metals, its plasma frequencies missed the measured ones by 13% in the median and were mostly too high, most of all in the magnets Fe and FeSn, at 1.7 and 2.6 times the measured."}, "notes": ["BoltzTraP2 interpolated the bands from 780 irreducible k-points. The sums over the Fermi surface are at 300 K, without spin–orbit coupling. The plasma frequency is Drude's, unscreened. All electrons are taken to have one mean free path λ, which isn't calculated. Correlations that make electrons heavier are left out."], "structure": {"cell": {"a": 8.488, "c": 4.986}, "sites": [["Y", "2a", 0, 0, 0], ["Cu", "8i", 0.3551, 0, 0], ["Cu", "8j", 0.2808, 0.5, 0], ["Ga", "8f", 0.25, 0.25, 0.25]], "relaxed_in": "r²SCAN", "starting_structure": "a calculated one from the Alexandria database"}, "values": {"plasma_frequency_eV": 4.88, "rms_fermi_velocity_1e5_m_per_s": 6.51, "resistivity_times_mean_free_path_1e-16_ohm_m2": 14.2, "lowest_plasma_frequency_eV": 4.65, "highest_plasma_frequency_eV": 5.31, "resistivity_times_mean_free_path_along_best_axis_1e-16_ohm_m2": 12.3, "resistivity_times_mean_free_path_along_worst_axis_1e-16_ohm_m2": 15.4}, "ground_state": {"method": "r²SCAN", "program": "dft", "energy_above_hull_meV_per_atom": 61, "magnetic_order": "none"}, "notes_on_the_results": {"notes": ["The plasma frequency is 4.65 eV in the ab plane and 5.31 along c, with a root mean square of 4.88. On their own k-mesh, these sums have 0.30 states per eV and atom at the Fermi level.", "The resistivity times λ is 15.4 × 10⁻¹⁶ Ω m² in the ab plane and 12.3 along c, with a harmonic mean of 14.2."]}, "run_times": {"this_property": ["r²SCAN single point with band energies (13 atoms, 256 k-points, bands at 51 k-points): 39 s on 4 vCPUs (Intel Xeon).", "r²SCAN single point with band energies, 6 runs (13 atoms, 256 k-points): from 12 s (bands at 120 k-points) to 47 s (bands at 780 k-points) on 16 vCPUs (Intel Xeon), summing to 3.0 min.", "BoltzTraP2, band interpolation and Boltzmann transport, 4 runs (13 atoms, 7 bands): from 6 s (51 irreducible k-points) to 11 s (285 irreducible k-points) on 4 vCPUs (AMD EPYC), summing to 33 s.", "Together these used 52 vCPU-minutes."]}}